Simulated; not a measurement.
{"title": "The resistivity that W's own point defects add", "method": "Plane-wave PAW DFT, at 570 eV with a Fermi–Dirac smearing of 0.1 eV. In a small cell of 64 sites, r²SCAN relaxed each defect from one or more shaken starts with no symmetry, and the lowest end was searched for lower electronic and magnetic states in each functional but LAK, which is run without spin, and only where r²SCAN finds no moment. A moment that gains under 0.01 eV is dropped. That form, and up to two within 0.2 eV of it, were then relaxed with their symmetry held in a large cell of 216 sites at the crystal's own lattice, which chose between them. The resistivity is that of a lone defect in the infinite metal, to all orders in the large cell's self-consistent potential (on 4×4×4 k-points), and is averaged over its equivalent sites and orientations. One at.% is one defect for each 100 of the crystal's atoms. PBEsol, RPBE and LAK take the same structure, scaled to their own volume of the crystal. It's the cold, dilute limit, with no phonons, clusters or Kondo effect, and with no spin–orbit coupling unless that is named.", "our tests": "In our r²SCAN tests on about ten symmetric defects in six good metals, a denser mesh or a smearing of 0.04 eV changed the resistivity by at most 2%, and a cell of half the size by at most 4% (or 5% for one very weak scatterer). On 28 impurities' places, about twice as many fresh starts of the same kinds found nothing lower by more than about 0.01 eV, but other kinds of start often did. The functionals' spread is no bound on the error.", "lab check": "This method passed its lab check on elemental metals. The main method differed from the measured residual resistivities of 67 solutes and vacancies, in 12 elemental metals, by 30% on average, where our limit for passing is 35%. The 6 vacancies were off by a factor of 1.6 on average (5 too high), and the 12 solutes in cobalt by a factor of 1.6 on average (11 too low). The worst was a magnetic solute, too low by a factor of 4.9 in r²SCAN, but within a quarter in three other functionals. The main method differed from 6 less certain values, among them Ru's only two, by a factor of 2.3 on average. We found no measurement for Rh, Ir or a compound.", "host": {"formula": "W", "structure": "bcc", "space group": "Im-3m (229)", "a, b and c in r²SCAN, Å": [3.169, 3.169, 3.169]}, "defects": [{"defect": "a vacancy on the W site", "the added resistivity in the dilute limit, in µΩ·cm per at.%, as a mean over directions": {"r²SCAN": 13.4, "PBEsol": 10.1, "RPBE": 12.4, "LAK": 18.3}, "the methods' range, as % of their mean": 61, "that resistivity from the small cell, in r²SCAN": {"relaxed": 13.5, "with the host's atoms left on their sites": 13.8, "relaxed, with spin–orbit coupling": 17.5}, "the relaxed defect, in r²SCAN": {"nearest atoms' distances from the empty site, Å (and those of their sites in the perfect crystal)": ["8 W at 2.72 (2.74)", "6 W at 3.14 (3.17)"], "largest move of a host atom, Å": 0.03, "swelling of the crystal at a fixed number of sites, Å³, from the stress": -6.0}, "search": {"starts": 1}, "doubts": ["Some of these results are doubtful; see the notes after them."], "notes_on_the_results": {"doubts": ["Spin–orbit coupling, which these values lack, raises the small cell's by 30%."]}}], "series": ["The resistivity of vacancies in conductors for wiring"], "structures, in r²SCAN": {"crystal": {"primitive vectors, Å": [[-1.5845, 1.5845, 1.5845], [1.5845, -1.5845, 1.5845], [1.5845, 1.5845, -1.5845]], "atoms, Å": ["W 0 0 0"], "supercell, in primitive vectors": [[6, 0, 0], [0, 6, 0], [0, 0, 6]]}, "a vacancy on the W site": {"place in the crystal, Å": [0.0, 0.0, 0.0], "nearest atoms, from there": ["W 1.57 1.57 -1.57", "W -1.57 -1.57 1.57", "W 1.57 -1.57 1.57", "W -1.57 1.57 -1.57", "W -1.57 1.57 1.57", "W 1.57 1.57 1.57", "W 1.57 -1.57 -1.57", "W -1.57 -1.57 -1.57", "W 3.139 0 0", "W -3.139 0 0", "W 0 3.139 0", "W 0 0 3.139", "W 0 -3.139 0", "W 0 0 -3.139", "W 0 -3.162 3.162", "W 0 3.162 -3.162", "W -3.162 0 3.162", "W 3.162 3.162 0", "W 3.162 0 3.162", "W -3.162 3.162 0", "W 0 3.162 3.162", "W 0 -3.162 -3.162", "W 3.162 0 -3.162", "W 3.162 -3.162 0", "W -3.162 0 -3.162", "W -3.162 -3.162 0"]}}, "run_times": ["r²SCAN relaxation of the perfect crystal (1 atoms): 5 s on 8 vCPUs (AMD EPYC).", "r²SCAN relaxations from several starts, without symmetry, in the DFT code (63 atoms): 491 s on 16 vCPUs (AMD EPYC).", "r²SCAN search for lower electronic states in the DFT code (63 atoms): 382 s on 16 vCPUs (AMD EPYC).", "PBEsol stresses of the perfect crystal, for its volume, in the DFT code (1 atoms): 7 s on 8 vCPUs (AMD EPYC).", "PBEsol search for lower electronic states in the DFT code (63 atoms): 147 s on 16 vCPUs (AMD EPYC).", "RPBE stresses of the perfect crystal, for its volume, in the DFT code (1 atoms): 7 s on 8 vCPUs (AMD EPYC).", "RPBE search for lower electronic states in the DFT code (63 atoms): 116 s on 16 vCPUs (AMD EPYC).", "r²SCAN relaxation (215 atoms): 148 s on 16 vCPUs (AMD EPYC).", "r²SCAN residual resistivity in the DFT code, 3 runs (63 to 215 atoms): 37 to 369 s each on 16 vCPUs (AMD EPYC).", "PBEsol residual resistivity in the DFT code (215 atoms): 265 s on 16 vCPUs (AMD EPYC).", "RPBE residual resistivity in the DFT code (215 atoms): 255 s on 16 vCPUs (AMD EPYC).", "LAK stresses of the perfect crystal, for its volume, in the DFT code (1 atoms): 7 s on 8 vCPUs (AMD EPYC).", "LAK residual resistivity in the DFT code (215 atoms): 302 s on 16 vCPUs (AMD EPYC).", "r²SCAN+SOC residual resistivity in the DFT code (63 atoms): 259 s on 16 vCPUs (AMD EPYC).", "r²SCAN single point on the perfect supercell in the DFT code, 2 runs (64 to 216 atoms): 17 to 57 s each on 16 vCPUs (AMD EPYC).", "PBEsol single point on the perfect supercell in the DFT code (216 atoms): 54 s on 16 vCPUs (AMD EPYC).", "RPBE single point on the perfect supercell in the DFT code (216 atoms): 72 s on 16 vCPUs (AMD EPYC).", "r²SCAN stresses of the perfect crystal, for its volume, in the DFT code (1 atoms): 6 s on 8 vCPUs (AMD EPYC)."]}